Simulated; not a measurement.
{"formula": "CaAuF4", "space_group": "I4/mcm", "property": "magnetic ordering temperature, exchange couplings and magnons", "method": {"name": "r²SCAN fit to collinear orders' energies, with a classical Monte Carlo", "program": "The DFT code and UppASD 6.0.2", "known_error": "On insulators in our tests, it came within a quarter of the measured ordering temperature for 8 of 17, and was mostly too high."}, "notes": ["The couplings are from the energies of collinear orders, with the relaxed crystal held. 14 runs were made, in cells of up to 24 atoms. The k-meshes have 30 to 75 points.", "The magnons are from linear spin-wave theory without anisotropy.", "The Curie–Weiss temperature is much rougher than an ordering temperature, and can have the wrong sign where couplings compete.", "A coupling's neighbours are the number of such pairs that an atom of its first site has, on average.", "With the same couplings, quantum spins S would have mean-field and Curie–Weiss temperatures (S + 1)/S times as large as these classical ones.", "The values leave out spin–orbit coupling.", "The remaining notes are on the crystal's structure and ground state.", "With spin–orbit coupling a gap in r²SCAN is usually too narrow, so it needn't be nearer the real one than the gap without.", "r²SCAN can choose the wrong magnetic order, or give one to a crystal that really has none."], "caution": "The crystal's structure or ground state is in some doubt; see the notes after the results.", "structure": {"cell": {"a": 5.525, "c": 11.099}, "sites": [["Ca", "4a", 0, 0, 0.25], ["Au", "4d", 0, 0.5, 0], ["F", "16l", 0.1859, 0.6859, 0.1388]], "relaxed_in": "r²SCAN", "starting_structure": "a calculated one from the Alexandria database"}, "values": {"neel_temperature_K": 18, "mean_field_temperature_K": 27, "curie_weiss_temperature_K": -28, "model_keeps_the_order": true, "magnon_bandwidth_meV": 14, "fastest_magnon_speed_km_per_s": 12, "slowest_magnon_speed_km_per_s": 5.9, "mean_spins_with_what_they_induce_μB": {"Au": 1.0}, "chief_couplings": [{"pair": "Au–Au", "distance_Å": 3.91, "neighbours": 4, "spins": "opposed", "J_meV": -0.07}, {"pair": "Au–Au", "distance_Å": 5.52, "neighbours": 4, "spins": "parallel", "J_meV": -0.02}, {"pair": "Au–Au", "distance_Å": 5.55, "neighbours": 2, "spins": "parallel", "J_meV": -0.01}, {"pair": "Au–Au", "distance_Å": 6.79, "neighbours": 4, "spins": "opposed", "J_meV": -1.64}, {"pair": "Au–Au", "distance_Å": 6.79, "neighbours": 4, "spins": "opposed", "J_meV": -0.09}, {"pair": "Au–Au", "distance_Å": 7.81, "neighbours": 2, "spins": "parallel", "J_meV": -0.02}, {"pair": "Au–Au", "distance_Å": 7.83, "neighbours": 8, "spins": "parallel", "J_meV": 0.0}]}, "ground_state": {"method": "r²SCAN", "program": "dft", "energy_above_hull_meV_per_atom": 63, "magnetic_order": "antiferromagnetic"}, "notes_on_the_results": {"notes": ["They are fitted to E = −Σ J e·e over pairs of unit vectors, so a positive J favours parallel spins. There are 7 couplings, out to 7.8 Å, which take in those of longer bonds. The fit has no separate term for one bond within that reach, at 7.81 Å, so its coupling is either missing or taken in by others. The fit misses the energies by 0.00 meV per spin, where those energies span 7.2 meV per spin.", "All of one atom's couplings add up to: Au +7.07 meV. In such a sum each counts as positive where it favours this order. In the model, parallel spins lie 7.2 meV per spin above this order, with the structure held.", "In the model this order is stable against every small turn, so no spiral, canting or other order lies lower.", "The remaining notes are on the crystal's structure and ground state.", "Without a U, the gap in r²SCAN of a compound with moments on an open d shell can be several times too narrow."]}, "run_times": {"this_property": ["r²SCAN single point, 13 runs (spin-polarised): from 10 s (12 atoms, 75 k-points) to 31 s (24 atoms, 36 k-points) on 4 vCPUs (AMD EPYC), summing to 4.7 min.", "r²SCAN single point (24 atoms, 30 k-points, spin-polarised): 18 s on 16 vCPUs (AMD EPYC).", "UppASD, classical Heisenberg Monte Carlo temperature scan with the model's ground state and spin waves (4 spins and 56 couplings per cell, supercells of some thousands of spins): 19 s on 16 vCPUs (AMD EPYC).", "Together these used 29 vCPU-minutes."]}}